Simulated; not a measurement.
{"formula": "TlPd2Se3", "space_group": "P-3m1", "property": "electric field gradients and quadrupole couplings", "method": {"name": "r²SCAN", "program": "dft", "known_error": "In our tests on 74 crystals, 83 quadrupole couplings of various elements lay typically 10% from the measured ones, and within 25% four times in five, though small ones can be far off."}, "notes": ["The gradients are for atoms at rest. Vzz is the tensor's principal value of largest size. A site's number counts its element's sites in the structure's order.", "Spin–orbit coupling is left out, which can move the gradients at and beside Tl. In our tests it moved some heavy elements' by next to nothing, and Bi's in Bi₂Se₃ by over half.", "We haven't compared a gradient at Tl with measurement, so the known error doesn't cover it."], "caution": "Some of these results are doubtful; see the notes after them.", "values": {"sites": {"Tl": {"Vzz_1e21_V_per_m2": -15.6, "asymmetry": 0.0}, "Pd1": {"Vzz_1e21_V_per_m2": null}, "Pd2": {"Vzz_1e21_V_per_m2": null}, "Se": {"Vzz_1e21_V_per_m2": -7.55, "asymmetry": 0.25, "Vzz_axis": "at 49° to its shortest bond (to Pd)"}}}, "structure": {"cell": {"a": 7.414, "c": 5.957}, "sites": [["Tl", "2d", "1/3", "2/3", 0.3551], ["Pd", "1a", 0, 0, 0], ["Pd", "3e", 0.5, 0, 0], ["Se", "6i", 0.1694, 0.8306, 0.7853]], "relaxed_in": "r²SCAN", "starting_structure": "a calculated one from the Materials Project"}, "ground_state": {"method": "r²SCAN", "program": "dft", "energy_above_hull_meV_per_atom": 0, "magnetic_order": "none"}, "notes_on_the_results": {"notes": ["In 10²¹ V/m², Vzz comes out as +1.57 (asymmetry 0.00) at Pd1 and −1.15 (asymmetry 0.73) at Pd2. That isn't given as a value, since it's what is left of large parts that cancel, on which our codes have disagreed.", "By Löwdin's projections, Se's p orbital along the axis of Vzz holds 1.52 electrons, and the two across it 1.43 each on average. These counts move charge from anions to cations, so they compare only between sites with like neighbours, and to about 0.03 electron. In our tests an imbalance of under 0.2 electron followed the gradient poorly.", "The remaining notes are on the crystal's structure and ground state.", "Without spin–orbit coupling, a narrow gap in r²SCAN of a compound of Sb, Te, Hg or Tl can be too wide as well as too narrow."]}, "run_times": {"this_property": ["r²SCAN single point with electric field gradients (12 atoms, 175 k-points): 20 s on 4 vCPUs (AMD EPYC).", "r²SCAN single point (12 atoms, 175 k-points): 30 s on 4 vCPUs (AMD EPYC).", "Together these used 3.3 vCPU-minutes."]}}